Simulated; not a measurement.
{"formula": "BaTiO3", "space_group": "Amm2", "property": "point defect", "of": {"defect": "La on Ba's site"}, "method": {"name": "r²SCAN supercell at one k-point, searched from several starting structures in PBEsol, relaxed in VASP, given its energies by single points in our DFT code, corrected for its size, and set against HSE06's band edges", "program": "VASP 6.6.1 for the supercells' structures, with our DFT code for their energies, our DFT code for the band edges and the permittivity, and pydefect 0.10.1 for the correction", "known_error": "Twenty donors' levels were 0.15 eV from measured ones on average, but the seven deeper than 0.1 eV were 0.4 off and the worst 1.4; formation energies were 0.5 eV off for Schottky and Frenkel pairs, nearly all in halides, and a like calculation of neutral oxygen vacancies was 0.8 eV off. All those tests but the oxygen vacancies' had VASP's energies for the supercells, and not our DFT code's. The cells weren't relaxed again in our DFT code, which would usually change the energies only slightly."}, "notes": ["Charges from +1 to −1 were calculated, in a supercell of 60 atoms whose images lie 9.8 Å apart. There, at one mean-value k-point, away from Γ, VASP relaxed 15 defect structures with PBEsol, and then, with r²SCAN, the best at each charge that the defect held. A relaxation stops, often at its first step in the second functional, once it is predicted to gain under 4 meV more in the first or 8 meV in the second, and that gain is counted. One that runs out of steps may have up to 50 meV left. The size correction (after Kumagai and Oba) uses a static permittivity taken as 22 to over 200 by axis. In our DFT code's perturbation theory with r²SCAN a polar vibration is imaginary, at 74i cm⁻¹, so the crystal has no static permittivity of its own, and that vibration is taken as real and very soft.", "Only the nearest neighbours are listed, so longer bonds may be left out. In such a compound of Ti, HSE06's gap may be too wide as well as too narrow, and the levels' depths err with it. The edges' error also passes into the formation energies of charged states, and of those with a shallow or localised carrier.", "The remaining notes are on the crystal's structure and ground state.", "The gap in r²SCAN is typically 20 to 30% too narrow, by our tests."], "caution": "Some of these results are doubtful; see the notes after them.", "values": {"host_band_gap_eV": 3.75, "stable_charges": [1, 0], "further_charges_may_be_stable": true, "transition_levels": [{"charges": "+1/0", "above_valence_band_eV": null, "below_conduction_band_eV": null}], "formation_energy_with_fermi_level_at_valence_band_top_eV": {"+1": -3.29, "0": null}, "formation_energy_with_fermi_level_in_mid_gap_eV": -1.42, "growth_for_these_energies": {"favours_the_defect": "most", "chemical_potentials_from_elements_at_0_K_eV": {"La": -2.87, "Ba": -1.8}, "in_equilibrium_with": ["solid Ba₄LaTi₅O₁₅ (structure by analogy)"]}, "unpaired_electrons": {"+1": 0, "0": 1}}, "structure": {"cell": {"a": 3.963, "b": 5.716, "c": 5.749}, "sites": [["Ba", "2a", 0, 0, 0], ["Ti", "2b", 0.5, 0, 0.4844], ["O", "2a", 0, 0, 0.5181], ["O", "4e", 0.5, 0.243, 0.2713]], "relaxed_in": "r²SCAN", "starting_structure": "a measured one from the Crystallography Open Database"}, "ground_state": {"method": "r²SCAN", "program": "our DFT code", "energy_above_hull_meV_per_atom": 0, "magnetic_order": "none"}, "notes_on_the_results": {"notes": ["By its imaginary polar vibration the perfect crystal would distort at 0 K, and these numbers are for the undistorted form.", "Aligned by the mean electrostatic potential, HSE06's valence-band top lies 0.71 eV below r²SCAN's, and its conduction-band bottom 0.42 eV above r²SCAN's, whose gap is 2.62 eV with the supercell's settings. Unless it is said below, a deep level stays put while those edges move, so its depth changes by that edge's shift.", "The formation energies and levels are from single points in our DFT code with r²SCAN, at the same k-point, on the structures that VASP relaxed: the perfect cell's and the defect's at a charge of +1, and also as the trapped electron distorts it. The elements' energies are our DFT code's too, as the chemical potentials are. The structures, the spins and the orbitals that decide which states count are VASP's. So are r²SCAN's own gap and band edges above.", "With r²SCAN, VASP also ran the states that are stable or nearly so in a larger supercell, of 130 atoms whose images lie 12.6 Å apart, but at a charge of 0, a carrier that was held in the first cell didn't stay localised there. So they all keep the first cell's energies, of which that state's is less sure than usual.", "It isn't known whether the defect can turn negative.", "At a charge of +1, it has 12 O at 2.56 to 3.05 Å, where Ba had 12 O at 2.77 to 2.98 Å. At a charge of 0 the defect has the localised electron. 51% of its orbital is on one Ti, with 21% in all on three more Ti nearby. The first Ti's 6 bonds to O, of 1.87 to 2.21 Å, change by between −0.06 and +0.16 Å.", "Where La has a partly filled d or f shell, its levels are less sure, since r²SCAN misplaces such a shell. At a charge of −1 the extra electrons spread widely from each of the search's usual starting structures that settled in PBEsol, whose conduction band lies too low. So four distorted starting structures were relaxed again at a k-point where that band lies 0.16 eV higher. None gave a settled structure with those electrons localised in the gap. A DX centre isn't ruled out.", "These further numbers aren't settled. The distortion that traps the electron costs 0.59 eV, so that its light would peak at 3.08 eV.", "At a charge of 0 the electron is loosely trapped. In our tests such ones came out up to 1.1 eV deeper than in HSE06, so that charge's energy and levels aren't settled.", "These numbers aren't settled, and are only for information. With the Fermi level at the valence-band top, the formation energy came out at 0.37 eV at a charge of 0. A localised carrier's energy is from an orbital of the distorted cell without it, and moves with its band edge from r²SCAN to HSE06. Counted from the valence-band top, the runs put the level (+1/0) at 3.67 eV.", "O₂ is taken as no richer than at 1000 K and 1 bar, and all else is at 0 K. With the Fermi level less than 3.29 eV above the valence-band top its energy is below zero, so it would form until it had pushed the Fermi level back."]}, "run_times": {"this_property": ["Our DFT code, r²SCAN single point, 5 runs: from 5 s (5 atoms, 128 k-points) to 25 s (60 atoms, 1 k-point, charged cell) on 4 vCPUs, summing to 73 s.", "Our DFT code, HSE06 single point with band energies (5 atoms, 128 k-points, bands at 1 k-point): 14 s on 16 vCPUs (AMD EPYC).", "Our DFT code, r²SCAN single point with band energies, 2 runs (5 atoms, 250 k-points): 5 s (bands at 4 k-points) and 5 s (bands at 22 k-points) on 4 vCPUs (AMD EPYC).", "Our DFT code, r²SCAN DFPT Γ-point phonons, permittivity and Born charges with their ground state (5 atoms, 128 k-points, further k-points of its own for the field's response): 18 s on 4 vCPUs (AMD EPYC).", "pydefect, finite-size charge corrections, 24 runs: 2 to 5 s each on 4 vCPUs, summing to 67 s.", "Its runs, timed or not, include those on the perfect crystal, and any on an element, but not those behind its hull of competing phases."]}}